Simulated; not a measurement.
{"formula": "Ni2Pt", "space_group": "C2/m", "property": "surface energy and work function", "of": {"face": "(0 0 1)", "termination": "half a plane of Ni, with Ni at 0.81 Å and Pt at 1.59 Å beneath it as cut"}, "method": {"name": "r²SCAN on a slab", "program": "dft", "known_error": "In our r²SCAN tests on four faces of Fe and Ni, work functions were 0.25 to 1.0 eV too low, and Fe's mean surface energy matched measurement; other magnets' are untested."}, "notes": ["The slab was started in the crystal's magnetic order, and no other was tried at the face.", "The surface stress is rough: in our test on one face of a metal, it went from 0.8 to 1.9 N/m with the mesh and the thickness.", "The moments are sizes, for each element's outermost atoms, however deep those lie. Each is within a sphere whose radius is about 0.4 of its atom's shortest bond, so a change in that bond at the face changes the value by that alone.", "The cut leaves half of one plane on each side, and a face that ends in a whole plane can have very different values.", "The cut breaks 40.1 Ni–Ni (2.57 to 2.59 Å) and 26.7 Ni–Pt (2.53 to 2.57 Å) bonds per nm², for the two new faces together.", "The slab is bare and stoichiometric. A learned potential (PET-OMat) chose its cut and starting positions, from which r²SCAN relaxed it. A reconstruction may have been missed, and no other thickness was tried.", "The values leave out spin–orbit coupling.", "The remaining notes are on the crystal's structure and ground state.", "r²SCAN can give a metal moments that are too large, or that the real one lacks, and can choose the wrong order."], "values": {"surface_energy_J_per_m2": 2.31, "work_function_eV": 4.58, "tensile_surface_stress_averaged_over_directions_N_per_m": 1.3, "outer_atoms_move_out_from_slab_middle_A": {"Ni": -0.29}, "moment_within_spheres_of_topmost_atoms_μB": {"Ni": 1.0, "Pt": 0.32}, "their_moment_within_spheres_in_the_crystal_μB": {"Ni": 0.92, "Pt": 0.38}}, "structure": {"cell": {"a": 8.098, "b": 3.696, "c": 5.171, "beta": 107.14}, "sites": [["Ni", "2a", 0, 0, 0], ["Ni", "2c", 0, 0, 0.5], ["Ni", "4i", 0.3316, 0, 0.1641], ["Pt", "4i", 0.34, 0, 0.6791]], "relaxed_in": "r²SCAN", "starting_structure": "a calculated one from the Alexandria database", "slab": {"atoms": 36, "thickness_A": 14.8, "surface_cell": {"a": 4.45, "b": 6.87, "gamma": 101.6}}}, "ground_state": {"method": "r²SCAN", "program": "dft", "energy_above_hull_meV_per_atom": 9, "magnetic_order": "ferromagnetic"}, "notes_on_the_results": {"notes": ["Another cut of this face gives 2.26 J/m², as the mean of its two sides.", "Another cut of this face gives 2.22 J/m²."]}, "run_times": {"this_property": ["The learned potential PET-OMat, first guess at the structure, which DFT may not use (6 atoms): 11 s on 4 vCPUs (AMD EPYC).", "The learned potential PET-OMat, screening and relaxations of candidate slabs, 3 runs (at most 96 atoms): from 22 s (1 face) to 2.6 min (15 faces) on 16 vCPUs, summing to 3.5 min.", "r²SCAN relaxation in a fixed cell, 6 runs (spin-polarised, cell with vacuum): from 30 s (18 atoms, 70 k-points, 4 steps) to 6.8 min (36 atoms, 35 k-points, 4 steps) on 16 vCPUs, summing to 23 min.", "r²SCAN single point, 11 runs (spin-polarised): from 27 s (6 atoms, 3,150 k-points) to 5.6 min (36 atoms, 104 k-points, cell with vacuum) on 16 vCPUs, summing to 23 min.", "Together these used 13 vCPU-hours.", "These runs were for 6 cuts of its faces together."]}}